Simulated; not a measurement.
{"formula": "TiMoB2", "space_group": "Pmc2_1", "property": "plasma frequency and Fermi velocity", "method": {"name": "r²SCAN", "program": "The DFT code and BoltzTraP2 26.3.1", "known_error": "In our tests on 28 metals, its plasma frequencies missed the measured ones by 13% in the median and were mostly too high, most of all in the magnets Fe and FeSn, at 1.7 and 2.6 times the measured."}, "notes": ["BoltzTraP2 interpolated the bands from 400 irreducible k-points. The sums over the Fermi surface are at 300 K, without spin–orbit coupling. The plasma frequency is Drude's, unscreened. All electrons are taken to have one mean free path λ, which isn't calculated. Correlations that make electrons heavier are left out."], "caution": "The crystal's structure or ground state is in some doubt; see the notes after the results.", "values": {"plasma_frequency_eV": 2.82, "rms_fermi_velocity_1e5_m_per_s": 4.45, "resistivity_times_mean_free_path_1e-16_ohm_m2": 29.5, "lowest_plasma_frequency_eV": 2.49, "highest_plasma_frequency_eV": 3.13, "resistivity_times_mean_free_path_along_best_axis_1e-16_ohm_m2": 23.5, "resistivity_times_mean_free_path_along_worst_axis_1e-16_ohm_m2": 34.3}, "structure": {"cell": {"a": 3.083, "b": 4.513, "c": 5.911}, "sites": [["Ti", "2a", 0, 0.1312, 0], ["Mo", "2b", 0.5, 0.3745, 0.3473], ["B", "2a", 0, 0.3487, 0.6401], ["B", "2b", 0.5, 0.1447, 0.7038]], "relaxed_in": "r²SCAN", "starting_structure": "a calculated one from the Alexandria database"}, "ground_state": {"method": "r²SCAN", "program": "dft", "energy_above_hull_meV_per_atom": 7, "magnetic_order": "none"}, "notes_on_the_results": {"notes": ["The plasma frequency is 3.13 eV along c, 2.81 along b and 2.49 along a, with a root mean square of 2.82. On their own k-mesh, these sums have 0.16 states per eV and atom at the Fermi level.", "The resistivity times λ is 23.5 × 10⁻¹⁶ Ω m² along c, 33.4 along a and 34.3 along b, with a harmonic mean of 29.5.", "The remaining notes are on the crystal's structure and ground state.", "The crystal lies 7 meV per atom above another structure of this formula, one from the Materials Project in space group Amm2."]}, "run_times": {"this_property": ["r²SCAN single point with band energies (8 atoms, 540 k-points, bands at 160 k-points): 15 s on 4 vCPUs (AMD EPYC).", "r²SCAN single point with band energies, 2 runs (8 atoms, 540 k-points): 8 s (bands at 320 k-points) and 9 s (bands at 400 k-points) on 16 vCPUs (AMD EPYC).", "BoltzTraP2, band interpolation and Boltzmann transport, 2 runs (8 atoms): 4 s (4 bands, 160 irreducible k-points) and 5 s (5 bands, 400 irreducible k-points) on 4 vCPUs (AMD EPYC).", "Together these used 6.1 vCPU-minutes."]}}